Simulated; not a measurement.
{"formula": "CaNiZn", "space_group": "Pnma", "property": "plasma frequency and Fermi velocity", "method": {"name": "r²SCAN", "program": "The DFT code and BoltzTraP2 26.3.1", "known_error": "In our tests on 28 metals, its plasma frequencies missed the measured ones by 13% in the median and were mostly too high, most of all in the magnets Fe and FeSn, at 1.7 and 2.6 times the measured."}, "notes": ["BoltzTraP2 interpolated the bands from 1078 irreducible k-points. The sums over the Fermi surface are at 300 K, without spin–orbit coupling. The plasma frequency is Drude's, unscreened. All electrons are taken to have one mean free path λ, which isn't calculated. Correlations that make electrons heavier are left out."], "values": {"plasma_frequency_eV": 4.15, "rms_fermi_velocity_1e5_m_per_s": 5.25, "resistivity_times_mean_free_path_1e-16_ohm_m2": 15.6, "lowest_plasma_frequency_eV": 3.7, "highest_plasma_frequency_eV": 4.63, "resistivity_times_mean_free_path_along_best_axis_1e-16_ohm_m2": 12.5, "resistivity_times_mean_free_path_along_worst_axis_1e-16_ohm_m2": 19.1}, "structure": {"cell": {"a": 7.045, "b": 4.301, "c": 7.194}, "sites": [["Ca", "4c", 0.0098, 0.25, 0.1935], ["Ni", "4c", 0.3169, 0.25, 0.9108], ["Zn", "4c", 0.1764, 0.25, 0.5873]], "relaxed_in": "r²SCAN", "starting_structure": "a calculated one from the Alexandria database"}, "ground_state": {"method": "r²SCAN", "program": "dft", "energy_above_hull_meV_per_atom": 35, "magnetic_order": "none"}, "notes_on_the_results": {"notes": ["The plasma frequency is 4.63 eV along b, 4.07 along c and 3.70 along a, with a root mean square of 4.15. On their own k-mesh, these sums have 0.43 states per eV and atom at the Fermi level.", "The resistivity times λ is 12.5 × 10⁻¹⁶ Ω m² along b, 16.8 along c and 19.1 along a, with a harmonic mean of 15.6."]}, "run_times": {"this_property": ["r²SCAN single point with band energies, 7 runs (12 atoms, 192 k-points): from 11 s (bands at 168 k-points) to 62 s (bands at 1,078 k-points) on 16 vCPUs, summing to 2.7 min.", "BoltzTraP2, band interpolation and Boltzmann transport, 4 runs (12 atoms, 8 bands): from 6 s (72 irreducible k-points) to 12 s (1,078 irreducible k-points) on 4 vCPUs (AMD EPYC), summing to 30 s.", "Together these used 45 vCPU-minutes."]}}